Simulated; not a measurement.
{"compound": "Hg(C12H28NP2Se2)2", "formula": "C24H56HgN2P4Se4", "g_per_mol": 1013.1, "ligands_with_charges_guessed_from_their_bond_lengths": {"C12H28NP2Se2": "CC(C)P(=[Se])(N=P([Se-])(C(C)C)C(C)C)C(C)C, bound by 2 Se"}, "crystal": "The start is a measured structure (at 100 K, David J. Crouch et al., 2003, doi:10.1039/b303200k; COD 7012980). As it's used here, it's in P-1 and is made of molecules, with 2 C24H56HgN2P4Se4 in a primitive cell.", "method": "Plane-wave PAW DFT in VASP 6.6.1, at 520 eV, without spin–orbit coupling. rev-vdW-DF2 relaxed the crystal, with its cell and in its starting symmetry unless a mode at Γ proved clearly unstable, and the free molecule. r²SCAN-D4, r²SCAN+rVV10 and, in all but the dearest crystals, PBE0-D4 are single points on those structures. The compound is taken to stay this crystal and to evaporate whole: melting, other crystal forms, the loss of a ligand and decomposition weren't calculated, so a value doesn't show that it can be sublimed. Each molecule is in a cube that keeps it over 9 Å from its images, with a dipole correction. The crystal's k-mesh is 2×2×1 for its energies, in a primitive cell of 9.3×13.0×16.2 Å, and repeats over at least 10.5 Å for its relaxation. PBE0's exact exchange is cut off at 7 Å in both phases. No larger or smaller molecule was tried in the vapour. Its vibrations weren't calculated, so it has no vapour pressure, and the crystal's stability is untested.", "known_errors": ["In a check against measurements, rev-vdW-DF2 met our marks for enthalpies and temperatures, but missed our mark for changes between like compounds. They're mostly halides, carbonyls, cyclopentadienyls and β-diketonates, with no amide or alkoxide. Some vibrations, single points and gases' shapes were redone after its first scores.", "On 69 measured crystals the enthalpy's mean error was 13% in rev-vdW-DF2, 13% in r²SCAN-D4, 19% in r²SCAN+rVV10 and 11% in PBE0-D4, with biases of +8%, +3%, +17% and +3%. Part of that is the measurements', as two of one compound differ by 13% on average, in the 39 that have several. In rev-vdW-DF2 the change between 92 like pairs was off by 14 kJ/mol (81% of its mean size), with the right sign in 40 of the 53 changes of 10 kJ/mol or more.", "On 29, the kelvins at which a measured pressure is reached were off by 8%, 12%, 8% and 12%, in that order of methods, and the pressures by a mean 1.0, 1.6, 1.0 and 1.7 powers of ten. For the 16 metal-organics, hypothetical packings included, log10 of the calculated pressure over the measured one averaged +1.2, +1.9, +0.1 and +2.4, and 9 M(acac)3's entropies of sublimation were 12 to 20% too high, which r²SCAN+rVV10's high enthalpies offset.", "Hypothetical packings were off by 24% in 25 enthalpies and 15% in 6 temperatures, in rev-vdW-DF2. The worst temperature, ZrBr4's, was off by -44%.", "A second DFT program, our DFT code, repeated 44 early crystals' static energies on the same structures. It differed by a mean 1.5% in r²SCAN+rVV10, but was always lower in rev-vdW-DF2: by 4 to 7% for compounds with carbon, and by up to 18% for halides.", "In small crystals, 680 eV (six tested) or finer grids (five) moved the static energies by 0.6% at most. Another 3 Å on the least vacuum and the mesh's least repeat (eleven) moved them by up to 0.3%, or 2% in SbI3. A larger cell for the vibrations moved six crystals' entropies by up to 1.6%, and their lowest optical modes by up to 7%, but in 39 whose first cell had forces of over 0.04 eV/Å it moved the entropy by up to 6%, and in 17 of those a low mode by 10 to 58%. ", "For a random 30 early molecules of over 35 atoms, a longer search of the gas's shapes, from another seed, gained at most 0.6 kJ/mol (0.3% of the static energy). "], "spin": {"net_unpaired_electrons": "0", "about": "No other spin of the crystal's own molecule was calculated."}, "sublimation": [{"change": "Hg(C12H28NP2Se2)2, crystal → Hg(C12H28NP2Se2)2, gas", "static_energy_kJ_per_mol": {"rev-vdW-DF2": 221.8, "r²SCAN-D4": 192.8, "r²SCAN+rVV10": 220.1, "PBE0-D4": 191.6, "range": "30.2 kJ/mol, 15% of their mean size"}, "enthalpy_at_298_K_kJ_per_mol_guessed_as_2RT_less": {"rev-vdW-DF2": 216.8, "r²SCAN-D4": 187.8, "r²SCAN+rVV10": 215.2, "PBE0-D4": 186.7, "range": "30.1 kJ/mol, 15% of their mean size"}}], "parts_of_the_first_static_energy_kJ_per_mol": {"parting_the_rigid_molecules_in_rev-vdW-DF2": 228.9, "their_relaxing_in_the_gas_in_rev-vdW-DF2": -7.2, "the_D4_term_of_r²SCAN-D4": 131.5, "the_D4_term_of_PBE0-D4": 206.7}, "in_rev-vdW-DF2": {"mean_bonds_Å": {"measured": {"Hg–Se": 2.629}, "relaxed_crystal": {"Hg–Se": 2.694}, "gas": {"Hg–Se": 2.694}}, "crystal": {"density_g_per_cm3": 1.873, "short_contacts_between_molecules_Å": {"H···H": 2.14, "C···C": 3.3, "Se···H": 2.83}, "space_group": "P-1", "hall_symbol": "-P 1", "cell_Å_and_degrees": [9.31, 13.039, 16.228, 78.821, 77.628, 70.385], "fractional_sites": "Hg 0.1372 0.8244 0.2528; Se 0.3870 0.7867 0.1298; Se 0.1393 0.6458 0.3701; Se 0.1335 0.9915 0.3288; Se 0.8921 0.8705 0.1743; P 0.5395 0.6387 0.1961; P 0.3172 0.5184 0.2985; P 0.8846 0.0875 0.3350; P 0.8000 0.0516 0.1739; N 0.4715 0.5422 0.2463; N 0.7996 0.1026 0.2559; C 0.6266 0.5338 0.0518; C 0.7838 0.6543 0.0617; C 0.7678 0.5915 0.2982; C 0.5181 0.7414 0.3364; C 0.2475 0.3540 0.4263; C 0.4576 0.4287 0.4403; C 0.3240 0.3674 0.1949; C 0.1606 0.5654 0.1606; C 0.9249 0.2284 0.4332; C 0.9576 0.2815 0.2737; C 0.6210 0.1065 0.4613; C 0.7769 0.9162 0.4249; C 0.8184 0.2394 0.0588; C 0.0706 0.0933 0.0849; C 0.5767 0.0436 0.0844; C 0.4970 0.0578 0.2416; C 0.6941 0.5763 0.1114; C 0.6344 0.6850 0.2643; C 0.3796 0.3986 0.3789; C 0.2197 0.4732 0.2307; C 0.8705 0.2270 0.3511; C 0.7826 0.0294 0.4338; C 0.9011 0.1159 0.0775; C 0.5967 0.0903 0.1594; H 0.5482 0.6027 0.0161; H 0.5615 0.4781 0.0872; H 0.7202 0.4886 0.0059; H 0.8770 0.6114 0.0139; H 0.8371 0.6847 0.1023; H 0.7072 0.7263 0.0273; H 0.8259 0.6238 0.3351; H 0.8558 0.5539 0.2464; H 0.7262 0.5264 0.3400; H 0.4559 0.6863 0.3770; H 0.4315 0.8156 0.3117; H 0.5801 0.7660 0.3762; H 0.2898 0.2875 0.4769; H 0.2006 0.3205 0.3845; H 0.1519 0.4183 0.4573; H 0.3730 0.4912 0.4780; H 0.5514 0.4618 0.4062; H 0.5061 0.3560 0.4849; H 0.2644 0.3446 0.1526; H 0.3536 0.2977 0.2453; H 0.4324 0.3786 0.1573; H 0.2558 0.5914 0.1188; H 0.0772 0.6381 0.1874; H 0.1022 0.5368 0.1213; H 0.8623 0.1923 0.4907; H 0.9084 0.3138 0.4416; H 0.0491 0.1829 0.4303; H 0.9418 0.3662 0.2832; H 0.9150 0.2847 0.2147; H 0.0823 0.2365 0.2656; H 0.5457 0.1216 0.4134; H 0.6239 0.1861 0.4729; H 0.5676 0.0684 0.5215; H 0.7192 0.8825 0.4855; H 0.8933 0.8582 0.4103; H 0.7119 0.9211 0.3742; H 0.7991 0.2815 0.1148; H 0.7067 0.2560 0.0381; H 0.8909 0.2757 0.0063; H 0.1300 0.1263 0.0245; H 0.1309 0.0047 0.0977; H 0.0810 0.1324 0.1369; H 0.6498 0.0636 0.0246; H 0.4554 0.0782 0.0739; H 0.6026 0.9537 0.0981; H 0.3755 0.0830 0.2323; H 0.5035 0.0962 0.2948; H 0.5336 0.9679 0.2594; H 0.7714 0.5052 0.1467; H 0.6817 0.7471 0.2214; H 0.4669 0.3367 0.3409; H 0.1196 0.4565 0.2750; H 0.7453 0.2715 0.3549; H 0.8548 0.0197 0.4825; H 0.8968 0.0748 0.0249; H 0.5630 0.1810 0.1458"}, "gas": {"Hg(C12H28NP2Se2)2": {"search": "The learned potential OrbMol-v2 relaxed 40 shaken starts, with any groups turned, and no other isomer tried. DFT relaxed the shape that it has in the crystal's start, and the potential's lowest. They ended within 0.3 kJ/mol.", "ligand_atoms_at_bonding_distance": "Hg has 4 Se", "dipole_D": 0.0, "structure_Å": "Hg 0.000 0.000 0.000; Se -1.409 1.407 -1.815; Se -1.553 -1.269 1.799; Se 1.405 -1.874 -1.332; Se 1.558 1.737 1.348; P -3.398 0.491 -1.500; P -3.445 -0.174 1.463; P 3.355 -1.639 -0.315; P 3.489 1.321 0.352; N -3.920 0.182 -0.022; N 3.920 -0.182 0.022; C -4.590 3.014 -1.486; C -4.403 1.882 -3.738; C -4.956 -1.544 -2.631; C -2.561 -2.118 -2.019; C -4.599 -1.464 3.688; C -4.865 -2.576 1.434; C -4.820 1.998 2.577; C -2.376 2.347 1.992; C 4.338 -3.918 -1.651; C 4.675 -1.679 -2.772; C 4.758 -2.828 1.799; C 2.363 -2.117 2.248; C 5.018 2.374 -1.745; C 2.573 1.888 -2.221; C 4.664 3.501 1.700; C 4.780 1.240 2.824; C -4.613 1.678 -2.234; C -3.511 -1.037 -2.541; C -4.773 -1.243 2.182; C -3.427 1.359 2.503; C 4.599 -2.424 -1.437; C 3.346 -2.680 1.218; C 3.593 2.358 -1.180; C 4.787 1.989 1.489; H -3.626 3.525 -1.633; H -4.744 2.877 -0.407; H -5.390 3.668 -1.869; H -5.144 2.604 -4.119; H -4.517 0.952 -4.313; H -3.400 2.289 -3.939; H -4.981 -2.486 -3.202; H -5.624 -0.831 -3.135; H -5.367 -1.746 -1.630; H -2.790 -2.391 -0.977; H -1.514 -1.783 -2.057; H -2.652 -3.023 -2.641; H -5.407 -2.114 4.061; H -4.632 -0.527 4.263; H -3.640 -1.962 3.901; H -3.954 -3.174 1.591; H -4.995 -2.425 0.354; H -5.726 -3.152 1.808; H -4.764 2.938 3.149; H -5.557 1.349 3.074; H -5.200 2.236 1.572; H -2.567 2.640 0.948; H -1.365 1.917 2.041; H -2.389 3.257 2.613; H 4.380 -4.496 -0.716; H 5.099 -4.331 -2.333; H 3.350 -4.080 -2.110; H 4.866 -0.607 -2.627; H 3.734 -1.787 -3.333; H 5.492 -2.095 -3.383; H 5.198 -1.844 2.021; H 5.441 -3.360 1.121; H 4.710 -3.397 2.741; H 2.381 -2.740 3.157; H 1.335 -2.113 1.859; H 2.620 -1.085 2.533; H 5.369 1.354 -1.963; H 5.740 2.842 -1.060; H 5.034 2.945 -2.688; H 1.545 1.980 -1.844; H 2.737 0.837 -2.503; H 2.659 2.507 -3.129; H 4.769 4.072 0.766; H 5.452 3.841 2.391; H 3.690 3.753 2.148; H 5.625 1.579 3.445; H 4.873 0.155 2.680; H 3.846 1.435 3.374; H -5.588 1.188 -2.053; H -3.165 -0.717 -3.540; H -5.696 -0.665 1.991; H -3.124 1.008 3.505; H 5.554 -2.281 -0.897; H 2.976 -3.664 0.880; H 3.312 3.373 -0.845; H 5.731 1.758 0.959"}}}, "run_times": ["r²SCAN single point on a molecule, to choose its spin, in VASP (91 atoms): 148 s on 32 vCPUs (AMD EPYC).", "rev-vdW-DF2 relaxation of a crystal and its cell in VASP (182 atoms): 1,213 s on 16 vCPUs (Intel Xeon).", "single points on a crystal, up to r²SCAN+rVV10, in VASP (182 atoms): 1,076 s on 16 vCPUs (AMD EPYC).", "single points on a crystal, up to PBE0, in VASP (182 atoms): 4,611 s on 16 vCPUs (AMD EPYC).", "rev-vdW-DF2 single point on a molecule in its crystal's shape, in VASP (91 atoms): 191 s on 32 vCPUs (Intel Xeon).", "a search of a molecule's shapes, with the learned potential OrbMol-v2 (91 atoms): 378 s on 8 vCPUs (AMD EPYC).", "rev-vdW-DF2 relaxation of a molecule in VASP, 2 runs (91 atoms): 865 to 1,004 s each on 32 vCPUs (AMD EPYC, Intel Xeon).", "single points on a molecule, up to r²SCAN+rVV10, in VASP (91 atoms): 1,076 s on 32 vCPUs (AMD EPYC).", "single points on a molecule, up to PBE0, in VASP (91 atoms): 1,207 s on 32 vCPUs (AMD EPYC)."]}